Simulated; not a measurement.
{"formula": "Na6CoSe4", "space_group": "P6_3mc", "property": "Bader charges", "method": {"name": "r²SCAN, with Bader's analysis of the density", "program": "our DFT code", "known_error": "In our tests on over 100 crystals, our DFT code's and VASP's mean charges of an element differed by 0.01 e in the median, and by about 0.3 e at most, in perchlorates, where our DFT code's match a calculation with all the electrons."}, "notes": ["A Bader charge is not an oxidation state: in a salt it's usually smaller, and in an alloy it also counts how the atoms share the space.", "Our own script averages the atoms' charges, and gives any maximum of the density on a bond between two like atoms of a non-metal or metalloid to those atoms.", "The remaining notes are on the crystal's structure and ground state.", "r²SCAN can choose the wrong magnetic order, or give one to a crystal that really has none."], "caution": "The crystal's structure or ground state is in some doubt; see the notes after the results.", "structure": {"cell": {"a": 9.256, "c": 7.134}, "sites": [["Na", "6c", 0.1482, 0.8518, 0], ["Na", "6c", 0.471, 0.529, 0.3265], ["Co", "2b", "1/3", "2/3", 0.71], ["Se", "2b", "1/3", "2/3", 0.0527], ["Se", "6c", 0.1884, 0.8116, 0.6021]], "relaxed_in": "r²SCAN", "starting_structure": "a calculated one from the Materials Project"}, "values": {"mean_charges_e": {"Na": 0.84, "Co": 0.73, "Se": -1.44}, "mean_basin_volumes_Å3": {"Na": 10.3, "Co": 14.2, "Se": 46.1}}, "ground_state": {"method": "r²SCAN", "program": "our DFT code", "energy_above_hull_meV_per_atom": 0, "magnetic_order": "antiferromagnetic"}, "notes_on_the_results": {"notes": ["The remaining notes are on the crystal's structure and ground state.", "Without a U, the gap in r²SCAN of a compound with moments on an open d shell can be several times too narrow."]}, "run_times": {"this_property": ["Our DFT code, r²SCAN single point with Bader charges (22 atoms, 96 k-points, spin-polarised): 94 s on 16 vCPUs (AMD EPYC)."]}}